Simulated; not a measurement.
{"formula": "LiClO4·3H2O", "space_group": "P6_3mc", "property": "refractive index and optical absorption", "method": {"name": "r²SCAN+rVV10 by independent particles, moved to HSE06's gap, without excitons, local fields, phonons or spin–orbit coupling", "program": "dft", "known_error": "In our tests on 54 crystals with direct gaps over 1.2 eV, it missed the refractive index measured below the gap by 3% on average, while Abbe numbers were about a quarter too high, and absorption near the edge was often only half the measured."}, "notes": ["Local fields would lower the index and the absorption most for light polarised perpendicular to its chains.", "The onsets share the error of HSE06's gap. In our tests on 19 crystals other than halides to which it gave over 6 eV, HSE06 missed the measured gap, mostly an edge of absorption, by 0.65 eV on average, and was usually too narrow.", "The remaining notes are on the crystal's structure and ground state.", "The gap in r²SCAN+rVV10 is typically 20 to 30% too narrow, by our tests."], "structure": {"cell": {"a": 7.566, "c": 5.254}, "sites": [["Li", "2a", 0, 0, 0], ["H", "12d", 0.0653, 0.3345, 0.2561], ["Cl", "2b", "1/3", "2/3", 0.7268], ["O", "2b", "1/3", "2/3", 0.4525], ["O", "6c", 0.1227, 0.8773, 0.2499], ["O", "6c", 0.4375, 0.5625, 0.8218]], "relaxed_in": "r²SCAN+rVV10", "starting_structure": "a measured one from the Crystallography Open Database"}, "values": {"refractive_index_at_long_wavelengths": 1.54, "electronic_permittivity": 2.36, "refractive_index_at_589_nm": 1.55, "refractive_index_at_589_nm_by_polarisation": {"across c": 1.56, "along c": 1.52}, "birefringence_at_long_wavelengths": 0.037, "birefringence_at_589_nm": 0.037, "abbe_number": 82, "onset_of_direct_absorption_at_1_per_μm_eV": 8.07, "onset_above_band_gap_eV": 0.32, "onset_of_direct_absorption_at_10_per_μm_eV": 9.33, "direct_absorption_at_589_nm_per_μm": 0, "efficiency_of_an_ideal_solar_cell_0.5_μm_thick_by_direct_absorption_percent": 0.0}, "measured": ["The measured refractive index is 1.447, for light polarised along c, on a powder (Swanson et al., NBS Circular 539, 1959).", "The measured refractive index is 1.482, for light polarised in the basal plane, on a powder (Swanson et al., NBS Circular 539, 1959).", "An index that is measured with visible or near-infrared light lies above its long-wavelength limit, and the more so the nearer the light is to the gap.", "Measured: refractive index 1.482 (H4_18, at 589 nm, in the basal plane).", "Measured: refractive index 1.4832 (hexagonal, single crystal, at 589 nm, in the basal plane, 298 K).", "Measured: refractive index 1.43 (hexagonal, at 1064 nm, along c).", "Measured: refractive index 1.4384 (hexagonal, single crystal, at 589 nm, along c, 298 K).", "Measured: refractive index 1.47 (hexagonal, at 1064 nm, in the basal plane)."], "ground_state": {"method": "r²SCAN+rVV10", "program": "dft", "energy_above_hull_meV_per_atom": 10, "magnetic_order": "none"}, "notes_on_the_results": {"notes": ["Every transition is moved up by 1.38 eV, which makes the least direct gap 7.76 eV, as in HSE06. That is also its band gap, to within 0.02 eV.", "The transition across r²SCAN+rVV10's least direct gap, at Γ, is weak: its Kane energy 2|p|²/m is 0.79 eV, as a mean over polarisations (0.00 across c and 2.4 along c). That is summed over the 3 transitions within about 0.03 eV of the lowest. The first transition at that point whose mean Kane energy is 1 eV or more lies 1.55 eV higher.", "Direct absorption that is under 1 per μm, but can still matter in a thick piece, begins at the least direct gap of 7.76 eV.", "Some polarisation reaches 1 per μm at 7.81 eV, and at 8.85 eV all of them do, a spread of 1.03 eV. By axis, it is first reached at 8.85 eV across c and 7.81 eV along c.", "Up to 15 eV, the mean ε₂, smoothed, has peaks of 4.3 at 10.1 eV and 3.2 at 12.2 eV.", "The remaining notes are on the crystal's structure and ground state.", "Its volume ends 7% smaller than in the measured structure from which it began. The calculation leaves out thermal and zero-point expansion."]}, "run_times": {"this_property": ["HSE06 single point with band energies (30 atoms, 36 k-points, bands at 2 k-points): 32 s on 16 vCPUs (AMD EPYC).", "r²SCAN+rVV10 single point with independent-particle optics, 2 runs (30 atoms, 96 k-points): 34 s (1 k-point for the optics, 50 empty bands) and 5.8 min (72 empty bands) on 4 vCPUs (AMD EPYC).", "Together these used 34 vCPU-minutes."]}}